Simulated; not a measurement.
{"series": "He through sheets with O in place of one chalcogen of the upper face", "what_changes": "the sheet", "about": "These values are gathered from the members' own records, and the series may have further members that aren't given here. A pair of members is compared in the methods that have both. The methods disagree on it if two put it in opposite orders, each by more than any stated margin, and it's otherwise too close to tell if one is within that margin. Signs are counted likewise. A percentage is null where the mean size is within the margin. Agreement between methods doesn't show that they're right.", "quantities": [{"quantity": "the highest saddle on the lowest way through that was found, over the free gas and the empty sheet (negative where it's no barrier to a molecule that comes from the gas), in eV", "methods_and_checks": ["Plane-wave PAW DFT in VASP 6.6.1, on a neutral, free-standing sheet. r²SCAN+rVV10 (in TaS₂ and NbS₂, rev-vdW-DF2) relaxed the minima and paths, which the learned potential PET-MAD-S 1.6 proposed, and the other functionals are single points at its structures. Energies are static, with no zero-point terms. This kind missed four of its five marks against measurements, in r²SCAN+rVV10, one of them only for want of two rates. The barriers out of bilayer silica's cage for Ar, Kr and Xe are 1% under, 11% over and 22% over those that we infer from release temperatures on Ru (Zhong et al., Adv. Funct. Mater. 29, 1806583), so their rise from Ar to Xe is 57% too steep. Ten wells on graphene are 19% deeper in all than values scaled from graphite's, and neon's twice as deep. Three wells' heights are within 4%. Of twelve measured limits on rates through perfect sheets, ten are met, and for two we have no rate. We found no measured barrier for a known vacancy, boundary or hole, so those are unchecked. The search can miss a lower path or minimum. Eight random cases were searched again, harder and from another seed: seven gave the same within 2 meV, and one a top 16% higher. In cells 1.8 times as large, three cases on graphene and h-BN had tops and wells within 7%. The other functionals are at the main one's lattice constant, so part of their spread is strain. In graphene and h-BN, RPBE gains about 0.8 eV for each Å by which the sheet's bonds lengthen in all, which can be most of a low barrier, and rev-vdW-DF2 a third of that. On the chalcogenides that turns the relaxations' noise into up to 0.01 eV, or all of helium's well. "], "members": [{"member": "monolayer 1H-MoSe₂", "r²SCAN+rVV10": 4.76, "HSE06+D3(BJ)": 4.73, "rev-vdW-DF2": 4.75, "RPBE+D3(0)": 4.91}, {"member": "monolayer 1H-MoS₂", "r²SCAN+rVV10": 5.46, "HSE06+D3(BJ)": 5.41, "rev-vdW-DF2": 5.52, "RPBE+D3(0)": 5.68}], "agreement": {"margin": 0.05, "all methods": {"on_each_member's_sign": {"agree": 2, "disagree": 0}, "on_each_pair's_order": {"agree": 1, "disagree": 0}}, "HSE06+D3(BJ) against r²SCAN+rVV10": {"on_each_member's_sign": {"agree": 2, "disagree": 0}, "on_each_pair's_order": {"agree": 1, "disagree": 0}, "mean_difference": -0.04, "mean_absolute_difference_as_percent_of_the_mean_size": 0.8, "mean_absolute_difference_in_changes_between_members_as_percent_of_their_mean_size": 2.9}, "rev-vdW-DF2 against r²SCAN+rVV10": {"on_each_member's_sign": {"agree": 2, "disagree": 0}, "on_each_pair's_order": {"agree": 1, "disagree": 0}, "mean_difference": 0.025, "mean_absolute_difference_as_percent_of_the_mean_size": 0.7, "mean_absolute_difference_in_changes_between_members_as_percent_of_their_mean_size": 10.0}, "RPBE+D3(0) against r²SCAN+rVV10": {"on_each_member's_sign": {"agree": 2, "disagree": 0}, "on_each_pair's_order": {"agree": 1, "disagree": 0}, "mean_difference": 0.185, "mean_absolute_difference_as_percent_of_the_mean_size": 3.6, "mean_absolute_difference_in_changes_between_members_as_percent_of_their_mean_size": 10.0}}}, {"quantity": "the lowest unbonded minimum that was found at the opening before any hump of the way through, from above, over the free gas and the empty sheet (negative where it binds), in eV", "methods_and_checks": ["Plane-wave PAW DFT in VASP 6.6.1, on a neutral, free-standing sheet. r²SCAN+rVV10 (in TaS₂ and NbS₂, rev-vdW-DF2) relaxed the minima and paths, which the learned potential PET-MAD-S 1.6 proposed, and the other functionals are single points at its structures. Energies are static, with no zero-point terms. This kind missed four of its five marks against measurements, in r²SCAN+rVV10, one of them only for want of two rates. The barriers out of bilayer silica's cage for Ar, Kr and Xe are 1% under, 11% over and 22% over those that we infer from release temperatures on Ru (Zhong et al., Adv. Funct. Mater. 29, 1806583), so their rise from Ar to Xe is 57% too steep. Ten wells on graphene are 19% deeper in all than values scaled from graphite's, and neon's twice as deep. Three wells' heights are within 4%. Of twelve measured limits on rates through perfect sheets, ten are met, and for two we have no rate. We found no measured barrier for a known vacancy, boundary or hole, so those are unchecked. The search can miss a lower path or minimum. Eight random cases were searched again, harder and from another seed: seven gave the same within 2 meV, and one a top 16% higher. In cells 1.8 times as large, three cases on graphene and h-BN had tops and wells within 7%. The other functionals are at the main one's lattice constant, so part of their spread is strain. In graphene and h-BN, RPBE gains about 0.8 eV for each Å by which the sheet's bonds lengthen in all, which can be most of a low barrier, and rev-vdW-DF2 a third of that. On the chalcogenides that turns the relaxations' noise into up to 0.01 eV, or all of helium's well. "], "members": [{"member": "monolayer 1H-MoSe₂", "r²SCAN+rVV10": -0.022, "HSE06+D3(BJ)": -0.034, "rev-vdW-DF2": -0.032, "RPBE+D3(0)": -0.037}, {"member": "monolayer 1H-MoS₂", "r²SCAN+rVV10": -0.019, "HSE06+D3(BJ)": -0.031, "rev-vdW-DF2": -0.029, "RPBE+D3(0)": -0.033}], "agreement": {"margin": 0.02, "all methods": {"on_each_member's_sign": {"agree": 1, "disagree": 0, "too_close_to_tell": 1}, "on_each_pair's_order": {"agree": 0, "disagree": 0, "too_close_to_tell": 1}}, "HSE06+D3(BJ) against r²SCAN+rVV10": {"on_each_member's_sign": {"agree": 1, "disagree": 0, "too_close_to_tell": 1}, "on_each_pair's_order": {"agree": 0, "disagree": 0, "too_close_to_tell": 1}, "mean_difference": -0.012, "mean_absolute_difference_as_percent_of_the_mean_size": 58.5, "mean_absolute_difference_in_changes_between_members_as_percent_of_their_mean_size": null}, "rev-vdW-DF2 against r²SCAN+rVV10": {"on_each_member's_sign": {"agree": 1, "disagree": 0, "too_close_to_tell": 1}, "on_each_pair's_order": {"agree": 0, "disagree": 0, "too_close_to_tell": 1}, "mean_difference": -0.01, "mean_absolute_difference_as_percent_of_the_mean_size": 48.8, "mean_absolute_difference_in_changes_between_members_as_percent_of_their_mean_size": null}, "RPBE+D3(0) against r²SCAN+rVV10": {"on_each_member's_sign": {"agree": 1, "disagree": 0, "too_close_to_tell": 1}, "on_each_pair's_order": {"agree": 0, "disagree": 0, "too_close_to_tell": 1}, "mean_difference": -0.0145, "mean_absolute_difference_as_percent_of_the_mean_size": 70.7, "mean_absolute_difference_in_changes_between_members_as_percent_of_their_mean_size": null}}}]}